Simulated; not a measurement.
{"film": "amorphous In–Ga oxide (In:Ga = 3:1)", "defect": "one added H", "series": "Added H atoms in amorphous In–Ga oxide (In:Ga = 3:1), from site to site", "method": "Plane-wave PAW DFT in our DFT code, at the one k-point (¼, ¼, ¼) and at the film's own fixed lattice. r²SCAN found the structures, with the middle of a smooth cutoff at 330 eV in the searches and then at 540 eV. HSE06, DD-PBE0 and HISS are single points at those structures, at 510 eV. DD-PBE0 has 1/ε∞ = 0.255 of exact exchange, by the film's calculated ε∞, and HISS is a double range-separated hybrid. An even number of electrons was relaxed without spin, and then tested for a lower magnetic state in r²SCAN, but in the hybrids only at saddles with a narrow gap. \"HSE06, relaxed\" is no single point, but has each structure converged again in HSE06. At each charge DFT relaxed starting structures about the site, and for a full shell that stayed there a learned potential proposed more. The lowest form at the site was taken, which needn't be the lowest in the cell. Where hops were searched, it then settled, step by step, into any lower minimum that it reaches with its electrons kept, either over less than 0.2 eV or, if that minimum is no hop away, by a way no higher than its lowest hop. Values are for the settled form unless they say otherwise. H was searched throughout one sphere, of radius 3.5 Å about an O, so its forms lie at different places. At +1 it's a hydroxyl. At −1 it was searched as H⁻ on metal, and separately as a hydroxyl beside two electrons that metals trap within 4.2 Å of the H, and a level takes the lower of those in each method unless it says otherwise. That second search mostly began by drawing two metals together as the O between them made way. It had no learned potential, hops or settling, so how fast its form arises is unknown, and charge 0 wasn't started from it. A formation energy has the Fermi level at the conduction edge, counts O from ½O₂ and H from ½H₂ at rest, and has Kumagai and Oba's correction for a charge's images. A level (q/q′) is the Fermi level at which those charges tie. Levels are counted from the same method's conduction edge in the perfect cell, with its atoms at rest, so a negative one is in the gap and a positive one in the band. That edge is at Γ, from a 2×2×2 mesh. Electrons that spread over more than a quarter of the atoms are the band's, and give no value. Atoms' shares and charges, lengths and harmonic wavenumbers are r²SCAN's. A free energy adds the ideal gas and three modes for each atom that comes or goes, and no other change in the film's vibrations or edges. To see whether the glass itself had relaxed, each full shell's form was undone, with any missing O put back in the best of up to 25 holes. A form one hop away wasn't, and may include such a gain. It's the end of one of the lowest few hops, and others may end lower. In, Ga and Zn count as bonded to O within 2.65, 2.35 and 2.5 Å, and to H within 2.45, 2.2 and 2.25. A bond to O is broken or made if it passes that by 0.15 Å on both sides. Coordinates are in Å from the O, the vacant site, the H or the middle of two H.", "film's_making": "The film is modelled by 8 cubic, periodic and stoichiometric cells of 180 atoms, with no surface and no hydrogen of their own. A learned potential cooled each from a melt, at 10 K/ps from 1,900 to 700 K, at no pressure. r²SCAN relaxed the cells to zero pressure, though a cube keeps a shear stress of about 1 GPa, and aged them: it put a vacancy (neutral, and +2) or a proton at each O, or a hydride beside each metal atom, relaxed, undid that and relaxed again, and kept any form that was over 0.04 eV lower with no O–O or metal–metal bond. A wider search can still find lower ones. A sputtered or ALD film isn't made so, and its structure may differ.", "known_errors": "At 34 sites r²SCAN's search was repeated with twice the effort and another seed. Of their 60 forms, 49 kept their energy within 0.05 eV. Seven came out lower, by up to 0.4 eV (about 30% of r²SCAN's gap), and four higher, by up to 0.75. Forms in five compositions were relaxed again in cells eight times as large, in r²SCAN at the lower cutoff and with no new search. Some bare vacancies then gave their electrons to the band, and fell by 0.4 to 1.5 eV (30% of r²SCAN's gap or more), so the small cell can hold forms that a film wouldn't. They were all three neutral ones whose filled level lay within 0.3 eV of the conduction edge, three of 13 from there to 0.7, and seven of nine at +1 within 0.6, but none of 13 deeper forms. With electrons kept at the defect, 39 levels moved by 0.05 eV (root mean square; 4% of that gap), and 81 formation energies by 0.06, but 20 others, in which more than five atoms move over 0.5 Å, by 0.18 (15%). At the same structures, 16 r²SCAN levels differed in VASP by 0.04 eV, and 40 formation energies by 0.07 (root mean squares; 3 and 5% of the gap). From each method's conduction edge, 29 levels lay on average 0.57 eV higher in r²SCAN than in the RPA with G₀W₀'s edge, and 0.40 higher in HSE06 (19 and 14% of G₀W₀'s gap). DD-PBE0's and HISS's differed from the RPA's by 2 and 5% of it (root mean squares), though their gaps are 17% wider. Those tests were made before the hydroxyl was searched at −1. With about twice the starts its energy stayed within 0.05 eV at 17 of 24 sites, fell at six, by up to 0.3 eV (about 25% of r²SCAN's gap), and rose at one, by 0.4. A site then also starts from the whole cell's other minima, which lowered about one in eight, by a median of 0.3 eV and up to 1.2. Others may be missed by as much. In cells eight times as large, 20 forms with two electrons trapped beside one H were relaxed again too. Five of the nine whose filled level lay over r²SCAN's conduction edge or within 0.3 eV of it gave them to the band, but none of 11 deeper ones. With their electrons kept, their levels moved by 0.05 eV (root mean square; 3% of r²SCAN's gap). With the hydroxyl, 13 r²SCAN levels differed in VASP by 0.02 eV (2% of the gap), and 11 lay on average 0.57 eV over the RPA's, HSE06's 0.36 over, DD-PBE0's 0.04 under and HISS's 0.06 over (19, 12, 1 and 2% of G₀W₀'s gap). The correction for images puts its whole charge at the H, which by a model of two point charges lowers its level by about 0.02 eV.", "lab_check": "We found no measured thermodynamic level or formation energy of this defect in an amorphous film, so those and their trends with composition are unchecked. r²SCAN and HSE06 make H a shallow donor in crystalline ZnO, In₂O₃ and β-Ga₂O₃, as H or muonium is observed to be, while DD-PBE0 and HISS put its (+1/−1) level 0.3 eV under β-Ga₂O₃'s conduction edge. In dense amorphous InGaZnO₄ each method makes the lowest H⁺ stabler than the lowest H⁻ up to the conduction edge, in all eight cells, and in HSE06 no neutral atom was stable at any of 58 sites, as measured carriers and muons imply. A hydroxyl beside two trapped electrons, which was searched after that check, is stabler than the cell's lowest H⁺ at the edge in one of them in DD-PBE0 and HISS, and in none in r²SCAN or HSE06. With no bar set, H⁻'s filled level there (at the 50 or so sites where it stood out from the valence band) was on average 27% shallower in HSE06 than a measured state that grows with H but may be OH's, and 3 to 6% deeper in HISS and DD-PBE0. Five of hydrogen's harmonic wavenumbers in crystalline ZnO and In₂O₃ were 5.3% from measured ones in r²SCAN (root mean square, with the stretches' anharmonicity taken out), which just misses our bar of 5%. HSE06's gap of amorphous InGaZnO₄ is 21% under measured ones, and DD-PBE0's and HISS's are 8 to 9% over.", "cell": {"atoms": "In54 Ga18 O108", "side_Å": 13.27, "film's_density_g/cm³": 6.51}, "site": "cell 1, site 98, an O that was chosen at random, apart from its cell's others", "cell's_gap_eV": {"r²SCAN": 1.26, "HSE06": 2.26, "DD-PBE0": 3.0, "HISS": 3.22, "HSE06, relaxed": 2.33}, "calculated_static_permittivity_in_the_correction": 15.0, "charges": [{"charge": "+1", "starting_structures": "54, of which 14 went to another place or bonding", "hydrogen_is": "a hydroxyl", "hydrogen": [{"nearest_O_Å": 0.969, "next_O_Å": 2.4, "between_those_O_Å": 2.81, "nearest_O's_metals": "In at 2.15 Å (6 O), In at 2.25 Å (6 O), In at 2.49 Å (6 O)", "Bader_charge_e": 0.6}], "from_the_chosen_site_Å": 2.79, "film's_change": {"furthest_move": "O by 1.15 Å", "move_over_0.5_Å": "5 O and 2 In", "bonds_broken": "5 In–O", "bonds_made": "5 In–O"}, "atoms_within_3.5_Å_xyz": "H 0.00 0.00 0.00; O -0.65 -0.56 0.45; O -0.51 -0.20 -2.33; O 1.65 1.76 1.14; In -2.36 -0.23 -1.33; In 0.05 -2.30 1.50; O -2.36 1.51 -0.07; O 0.48 2.35 -1.46; In -2.08 0.46 1.86; Ga 0.38 1.26 -2.93; In 2.75 0.05 1.73; O 3.23 -0.39 -0.22; O 1.29 -0.97 2.92; O 1.36 -3.07 0.02; O -0.64 1.75 2.96", "H's_wavenumbers_cm⁻¹": [3702, 893, 560], "formation_energy_eV": {"r²SCAN": -1.15, "HSE06": -0.94, "DD-PBE0": -0.62, "HISS": -0.56, "HSE06, relaxed": -0.89}, "of_which_the_images'_correction_in_r²SCAN_eV": 0.08}, {"charge": "0", "searched_without": "any start from the hydroxyl beside trapped electrons, which with one electron may be a form too, and the lowest", "starting_structures": "2, of which 1 trapped their charge elsewhere in the film and 1 gave electrons to the conduction band", "no_form": "r²SCAN found none here, and the hybrids weren't tried."}, {"charge": "−1", "searched_as": "H⁻ on metal", "starting_structures": "45, of which 4 went to another place or bonding and 12 gave electrons to the conduction band", "hydrogen_is": "H on metal", "hydrogen": [{"nearest_O_Å": 2.521, "its_metals": "In at 1.81 Å (5 O), In at 2.07 Å (5 O)", "Bader_charge_e": -0.43}], "from_the_chosen_site_Å": 2.73, "film's_change": {"furthest_move": "O by 0.71 Å", "move_over_0.5_Å": "1 O", "bonds_broken": "1 In–O", "bonds_made": "1 In–O"}, "atoms_within_3.5_Å_xyz": "H 0.00 0.00 0.00; In -0.96 -1.44 0.55; In 1.69 0.80 0.90; O 2.21 0.51 -1.11; O 0.70 -0.08 2.52; O 0.38 -2.55 -0.78; O 0.70 2.64 0.38; O -2.71 -0.43 -0.46; O -2.03 -0.30 2.11; In 1.77 -1.38 -2.07; In -3.08 1.20 1.01; O -0.21 -2.84 2.01", "H's_wavenumbers_cm⁻¹": [1535, 829, 640], "highest_filled_Kohn–Sham_level_with_over_8%_on_H,_where_near_or_over_the_valence_edge_eV": {"r²SCAN": -0.79, "HSE06": -1.57, "DD-PBE0": -2.29, "HISS": -2.34, "HSE06, relaxed": -1.61}, "formation_energy_eV": {"r²SCAN": 1.71, "HSE06": 1.65, "DD-PBE0": 1.33, "HISS": 1.29, "HSE06, relaxed": 1.61}, "of_which_the_images'_correction_in_r²SCAN_eV": 0.1, "to_add_for_a_free_energy_eV": {"for its H, against 0.05 bar of H₂": {"100 °C": 0.3, "250 °C": 0.42}}}, {"charge": "−1", "searched_as": "a hydroxyl beside two trapped electrons", "starting_structures": "96, of which 78 gave electrons to the conduction band, 2 trapped their charge elsewhere in the film and 2 went to another place or bonding", "hydrogen_is": "a hydroxyl", "hydrogen": [{"nearest_O_Å": 0.972, "next_O_Å": 2.53, "between_those_O_Å": 3.41, "nearest_O's_metals": "In at 2.15 Å (6 O), In at 2.19 Å (5 O)", "Bader_charge_e": 0.58}], "trapped_electrons": {"of_the_highest_filled_level": "In with 4 O has 18% (and gains 0.60 e), In with 5 O has 13% (and gains 0.40 e)", "closest_of_those_metals": "In–In at 3.12 Å, against 3.67 in the perfect film"}, "from_the_chosen_site_Å": 2.48, "film's_change": {"furthest_move": "O by 1.99 Å", "move_over_0.5_Å": "1 O", "bonds_broken": "2 In–O"}, "atoms_within_3.5_Å_xyz": "H 0.00 0.00 0.00; O 0.10 -0.29 0.92; O -1.11 -0.20 -2.26; In -0.73 -2.26 1.15; O 2.61 -0.12 -0.43; In 2.13 0.20 1.56; O -2.44 -1.21 0.27; O -0.07 2.37 -1.46; O 1.39 2.17 1.29; O 0.63 -2.98 -0.26; In -2.64 0.45 1.74; Ga -0.22 1.25 -2.94; In 2.20 -2.03 -1.40; O -2.95 1.48 -0.19; In 1.90 2.75 -0.75; In -3.12 -0.28 -1.47; O -1.67 -1.17 2.83", "H's_wavenumbers_cm⁻¹": [3642, 859, 641], "trapped_electrons'_Kohn–Sham_level_eV": {"r²SCAN": -0.05, "HSE06": -0.51, "DD-PBE0": -1.18, "HISS": -0.95, "HSE06, relaxed": -0.67}, "formation_energy_eV": {"r²SCAN": 1.65, "HSE06": 1.49, "DD-PBE0": 1.19, "HISS": 1.35, "HSE06, relaxed": 1.44}, "of_which_the_images'_correction_in_r²SCAN_eV": 0.06, "relaxed_at_+1,_in_r²SCAN_at_the_lower_cutoff": {"over_the_form_given_at_+1_eV": 1.24, "film's_furthest_atom_from_its_first_place_Å": 1.75}}], "level_(+1/−1)_from_the_conduction_edge_eV": {"r²SCAN": 1.4, "HSE06": 1.22, "DD-PBE0": 0.9, "HISS": 0.93, "HSE06, relaxed": 1.16}, "that_level_with_each_form_at_−1_eV": {"searched as H⁻ on metal": {"r²SCAN": 1.43, "HSE06": 1.3, "DD-PBE0": 0.97, "HISS": 0.93, "HSE06, relaxed": 1.25}, "searched as a hydroxyl beside two trapped electrons": {"r²SCAN": 1.4, "HSE06": 1.22, "DD-PBE0": 0.9, "HISS": 0.96, "HSE06, relaxed": 1.16}}, "stable_charge_at_the_conduction_edge,_before_any_hop": {"r²SCAN": "+1", "HSE06": "+1", "DD-PBE0": "+1", "HISS": "+1", "HSE06, relaxed": "+1"}, "those_methods_agree_on_it": true, "notes": ["At charge +1, the film doesn't go back once the defect is undone, but in r²SCAN stays 0.56 eV over where it began.", "In the second form at −1, in r²SCAN, the highest filled level lies over the conduction edge or within 0.3 eV of it, so in a larger cell the band may take its electrons.", "In the second form at −1, a start whose charge was trapped further off, and so doesn't count as this defect's, lay 0.4 eV lower in the search."], "note_on_the_runs": "A run of rough relaxations has up to four, with the time of all and the steps of the longest.", "run_times": ["rough r²SCAN relaxations of a search, in our DFT code, 28 runs (180 to 181 atoms): 68 to 802 s each on 8 vCPUs (AMD EPYC).", "relaxations with a learned potential, and not DFT, 2 runs (181 atoms): 7 to 8 s each on one shared H100.", "rough r²SCAN relaxations of a search, in our DFT code, 31 runs (180 to 181 atoms): 94 to 3,074 s each on 4 vCPUs (AMD EPYC, Intel Xeon).", "r²SCAN relaxation and single point, in our DFT code, 4 runs (180 to 181 atoms): 181 to 348 s each on 8 vCPUs (AMD EPYC, Intel Xeon).", "single points in HSE06, DD-PBE0, HISS, with the search for lower states, in our DFT code, 2 runs (181 atoms): 48 to 55 s each on one H100.", "HSE06 relaxation and single point, in our DFT code, 2 runs (181 atoms): 24 to 33 s each on one H100.", "r²SCAN force constants by finite differences, in our DFT code, 3 runs (181 atoms): 223 to 628 s each on 8 vCPUs (AMD EPYC, Intel Xeon).", "single points in HSE06, DD-PBE0, HISS, with the search for lower states, in our DFT code (181 atoms): 827 s on 16 vCPUs (AMD EPYC).", "HSE06 relaxation and single point, in our DFT code (181 atoms): 1,485 s on 16 vCPUs (Intel Xeon).", "the molecule H₂ in each method, in our DFT code (2 atoms): 44 s on one H200.", "rough r²SCAN relaxations of a search, in our DFT code (180 atoms): 10 s on one H200.", "r²SCAN relaxation and single point, in our DFT code (180 atoms): 19 s on one H200.", "single points in HSE06, DD-PBE0, HISS, with the search for lower states, in our DFT code (180 atoms): 48 s on one H200.", "HSE06 relaxation and single point, in our DFT code (180 atoms): 31 s on one H200.", "single points in r²SCAN, HSE06, DD-PBE0, HISS, with the search for lower states, in our DFT code (180 atoms): 139 s on one H200.", "single points in HSE06, with the search for lower states, in our DFT code (180 atoms): 42 s on one H200."]}